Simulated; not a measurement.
{"formula": "VMnFeIr", "space_group": "F-43m", "property": "plasma frequency and Fermi velocity", "method": {"name": "r²SCAN", "program": "The DFT code and BoltzTraP2 26.3.1", "known_error": "In our tests on 28 metals, its plasma frequencies missed the measured ones by 13% in the median and were mostly too high, most of all in the magnets Fe and FeSn, at 1.7 and 2.6 times the measured."}, "notes": ["BoltzTraP2 interpolated the bands from 328 irreducible k-points. The sums over the Fermi surface are at 300 K, without spin–orbit coupling. The plasma frequency is Drude's, unscreened. All electrons are taken to have one mean free path λ, which isn't calculated. Correlations that make electrons heavier are left out.", "These are the figures of the magnetic order that is given, and can change much with that order.", "The remaining notes are on the crystal's structure and ground state.", "r²SCAN puts the magnetic metals Cr, Fe and Co too low in energy beside many of their compounds, so one that has been made can seem unstable, most of all where that element is among its competing phases.", "r²SCAN can give a metal moments that are too large, or that the real one lacks, and can choose the wrong order."], "structure": {"cell": {"a": 5.94}, "sites": [["V", "4a", 0, 0, 0], ["Mn", "4b", 0.5, 0.5, 0.5], ["Fe", "4c", 0.25, 0.25, 0.25], ["Ir", "4d", 0.75, 0.75, 0.75]], "relaxed_in": "r²SCAN", "starting_structure": "a calculated one from the Alexandria database"}, "values": {"plasma_frequency_eV": 2.82, "rms_fermi_velocity_1e5_m_per_s": 3.26, "resistivity_times_mean_free_path_1e-16_ohm_m2": 23.0, "spin_polarisation_of_current_percent": 56}, "ground_state": {"method": "r²SCAN", "program": "dft", "energy_above_hull_meV_per_atom": 94, "magnetic_order": "ferrimagnetic"}, "notes_on_the_results": {"notes": ["The mean plasma frequency is 2.49 eV for the majority spin and 1.32 eV for the minority spin, which add in squares. In these sums the two spins have 0.20 and 0.17 states per eV and atom, with root-mean-square velocities of 3.92 and 2.25 × 10⁵ m/s. With one relaxation time, the current's spin polarisation is 56%, in favour of the majority spin."]}, "run_times": {"this_property": ["r²SCAN single point with band energies, 5 runs (4 atoms, 16×16×16 k-mesh, spin-polarised): from 29 s (bands at 145 k-points) to 54 s (bands at 320 k-points) on 4 vCPUs (Intel Xeon), summing to 3.4 min.", "BoltzTraP2, band interpolation and Boltzmann transport, 3 runs (4 atoms): from 8 s (8 bands, 56 irreducible k-points) to 8 s (9 bands, 328 irreducible k-points) on 4 vCPUs (AMD EPYC), summing to 24 s.", "Together these used 15 vCPU-minutes."]}}